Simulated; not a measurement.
{"formula": "Ti2NiCu", "space_group": "P4/mmm", "property": "altermagnetism and spin splitting", "method": {"name": "r²SCAN", "program": "dft", "known_error": "Its classing of a given order agreed with a second analysis for all 137 antiferromagnets in our tests, so it is as sure as the calculated order and structure."}, "notes": ["In the calculated order, spins are parallel out to 3.06 Å, and opposed in all of the Ti–Ti pairs at 3.24 Å and in none of the Ni–Ni pairs at 4.20 Å. The real crystal's pattern can be another.", "The remaining notes are on the crystal's structure and ground state.", "r²SCAN can give a metal moments that are too large, or that the real one lacks, and can choose the wrong order."], "caution": "The crystal's structure or ground state is in some doubt; see the notes after the results.", "structure": {"cell": {"a": 2.967, "c": 6.298}, "sites": [["Ti", "2g", 0, 0, 0.2426], ["Ni", "1c", 0.5, 0.5, 0], ["Cu", "1d", 0.5, 0.5, 0.5]], "relaxed_in": "r²SCAN", "starting_structure": "a calculated one from the Materials Project"}, "values": {"is_altermagnet": false, "largest_spin_moment_within_a_sphere_μB": 0.5}, "ground_state": {"method": "r²SCAN", "program": "dft", "energy_above_hull_meV_per_atom": 76, "magnetic_order": "antiferromagnetic", "kind_of_order_is_decided_in_this_method": false}, "notes_on_the_results": {"notes": ["It isn't an altermagnet, since a translation takes one spin's atoms to the other's, which makes the two spins' bands the same at every k-point. None of the orders that were searched is one.", "The remaining notes are on the crystal's structure and ground state.", "Another structure of this formula, one from the Materials Project in space group Pmm2, lies 25 meV per atom below the crystal.", "The magnetic order is undecided, since the lowest states are too close to rank with confidence."]}}